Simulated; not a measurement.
{"formula": "Ba4YU3O12", "space_group": "C2/m", "property": "effective masses", "method": {"name": "r²SCAN+U without spin–orbit coupling or phonons, as the bare bands' conductivity masses, averaged over each edge's carriers at 300 K", "program": "The DFT code and BoltzTraP2 26.3.1"}, "notes": ["A carrier's mass is the harmonic mean over directions.", "The distance to the next band is the least at one k-point, among the states within 0.1 eV of the edge.", "A density-of-states mass is that of one band with both spins which would hold as many carriers.", "The moments are held in their order, which a real crystal may have lost at 300 K. Another order, even of nearly the same energy, can halve or double a heavy mass.", "Values are capped at 50 mₑ. A heavier mass is only rough, and the interpolation's noise can make it far too light.", "These masses can depend strongly on the U, and with the same U two codes differed by a quarter in one of our tests. Real carriers in such a crystal may hop as small polarons, which are left out.", "In reality an actinide's 5f bands are much changed by spin–orbit coupling and by correlation, which are left out, so the figures for any edge that is made of them are only a rough guide.", "Coordinates of k are in the reciprocal axes of the conventional cell.", "The remaining notes are on the crystal's structure and ground state.", "The ground state's moments on uranium are the spins alone, without the orbital moments that spin–orbit coupling brings. The real moments on uranium, and their order, may be quite different, or they may vanish.", "In our tests on UO₂, CeO₂ and CeF₃, the gap in r²SCAN+U was about 1 to 3 eV too narrow (against the measured gaps in Chen and Kaltsoyannis, J. Phys. Chem. C 126, 11426, 2022; Lukens et al., Chemical Science, 2023; and Itoh et al., Journal of Luminescence, 2009).", "With spin–orbit coupling a gap in r²SCAN+U is usually too narrow, so it needn't be nearer the real one than the gap without.", "r²SCAN+U can choose the wrong magnetic order, or give one to a crystal that really has none.", "With a U, an order of the f orbitals can distort a crystal far more than it really does."], "caution": "Some of these results are doubtful; see the notes after them.", "structure": {"cell": {"a": 8.743, "b": 12.496, "c": 7.605, "beta": 124.75}, "sites": [["Ba", "2a", 0, 0, 0], ["Ba", "2b", 0, 0.5, 0], ["Ba", "4f", 0.25, 0.25, 0.5], ["Y", "2c", 0, 0, 0.5], ["U", "2d", 0, 0.5, 0.5], ["U", "4e", 0.25, 0.25, 0], ["O", "4g", 0, 0.2135, 0], ["O", "4i", 0.2241, 0, 0.4314], ["O", "8j", 0.0783, 0.3778, 0.7382], ["O", "8j", 0.1614, 0.1286, 0.7509]], "relaxed_in": "r²SCAN+U (U = 1 eV on uranium)", "starting_structure": "a calculated one from the Alexandria database"}, "values": {"electron_mass_mₑ": 5.0, "electron_masses_by_direction_mₑ": {"at 12° from the normal to the ab plane": 3.4, "along b": 4.0, "at 12° from a": 19}, "electron_density_of_states_mass_mₑ": 4.0, "effective_density_of_conduction_states_at_300_K_per_cm3": 2e+20, "conduction_bottom_at": "zone-boundary point k = (0, 0, 0.5)", "distance_to_the_next_conduction_band_of_its_spin_eV": 0.0, "distance_to_the_conduction_bottom_of_the_other_spin_eV": 0.26, "hole_mass_mₑ": 10, "hole_masses_by_direction_mₑ": {"along b": 6.5, "along a": 7.5, "normal to the ab plane": "over 50"}, "hole_density_of_states_mass_mₑ": 6.3, "effective_density_of_valence_states_at_300_K_per_cm3": 3.9e+20, "valence_top_at": "Γ", "distance_to_the_next_valence_band_of_its_spin_eV": 0.01, "distance_to_the_valence_top_of_the_other_spin_eV": 2.8}, "ground_state": {"method": "r²SCAN+U", "program": "dft", "energy_above_hull_meV_per_atom": 17, "magnetic_order": "ferromagnetic", "kind_of_order_is_decided_in_this_method": false}, "notes_on_the_results": {"notes": ["The valence band comes within 0.02 eV of its top at the zone-boundary point k = (0, 0, 0.5) too.", "Holes, whose edge lies at Γ: 6.53 mₑ along b, 7.49 along a and 95 normal to the ab plane, with a harmonic mean of 10.1. Their band comes within 0.02 eV of that edge at the zone-boundary point k = (0, 0, 0.5), where the gap counts as direct. Their density-of-states mass, that of one band with both spins which would hold as many carriers as all their valleys do, is 6.27 mₑ. At the edge's own wavevector, the next band of its spin lies 0.06 eV lower. Among the states within 0.1 eV of the edge, that vertical distance falls to about 0.01 eV. The other spin's edge lies about 2.80 eV lower.", "HSE06 puts the conduction bottom at zone-boundary point k = (0, 1, 0), so the electrons' masses may differ from these.", "HSE06 puts the valence top at zone-boundary point k = (0, 0, 0.5), so the holes' masses may differ from these.", "The gap of these bands, 1.19 eV, is well under HSE06's, 2.09, so their edges may be other states than the real ones, or have other shapes.", "The remaining notes are on the crystal's structure and ground state.", "The crystal's relaxation began in space group Im-3m with 20 atoms in the primitive cell, and didn't keep that symmetry.", "The magnetic order is undecided, since the lowest states are too close to rank with confidence.", "The gap depends on the order: in r²SCAN+U and on the same k-points, another state, with opposed spins and no net moment, has a gap that is 0.08 eV wider."], "on_the_method": {"known_error": "We have no test on magnets or on bands as narrow as its electrons' and holes', whose masses depend strongly on the functional and the U, and whose real carriers often hop as small polarons."}}, "run_times": {"this_property": ["r²SCAN+U single point with band energies, 5 runs (20 atoms, 108 k-points, spin-polarised): from 42 s (bands at 54 k-points) to 4.2 min (bands at 293 k-points) on 16 vCPUs, summing to 13 min.", "BoltzTraP2, band interpolation and Boltzmann transport (20 atoms, 14 bands, 371 irreducible k-points): 13 s on 4 vCPUs (Intel Xeon).", "Together these used 3.4 vCPU-hours."]}}